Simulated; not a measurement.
{"formula": "GdPd", "space_group": "Cmcm", "property": "relaxed structure and ground state", "method": {"name": "LAK", "program": "VASP 6.6.1", "in_general": "The crystal is relaxed with density functional theory in VASP, a plane-wave PAW code, using LAK, a meta-GGA functional, with spin. DFT starts from a learned potential's guess (PET-MAD or PET-OMat) where that lies near the starting structure, and from the starting structure too where the guess goes far. A few collinear magnetic orders are tried wherever a moment survives, and the relaxation keeps the starting symmetry unless such an order lowers it. All this is at 0 K, for perfectly ordered crystals, without zero-point energy, spin–orbit coupling, a Hubbard U or long-range dispersion forces. VASP gives the energies, forces and stresses, and our own optimiser moves the atoms and the cell, with the stress corrected for the finite cutoff."}, "values": {"volume_Å3_per_atom": 24.36, "density_g_per_cm3": 8.99, "formation_energy_eV_per_atom": -0.736, "band_gap_eV": 0.0, "magnetic_order": "ferromagnetic", "net_spin_moment_μB_per_formula_unit": 7.61, "largest_atomic_spin_moment_μB": 7.2}, "structure": {"cell": {"a": 3.818, "b": 11.03, "c": 4.627}, "sites": [["Gd", "4c", 0, 0.1382, 0.25], ["Pd", "4c", 0, 0.4137, 0.25]], "relaxed_in": "LAK", "starting_structure": "a measured one from the Crystallography Open Database", "before_relaxation": {"space_group": "Cmcm", "cell": {"a": 3.736, "b": 10.55, "c": 4.548}, "sites": [["Gd", "4c", 0, 0.14, 0.25], ["Pd", "4c", 0, 0.415, 0.25]]}}, "measured": ["Measured at an unlisted temperature: a = 3.736 Å, b = 10.550 Å and c = 4.548 Å (Comptes Rendus Hebdomadaires des Seances de l'Academie des Sciences, Serie B 266, 1483, 1968; COD 1522695). The relaxed volume is 8.7% larger. In the measured cell, the relaxed fractional coordinates put every atom within 0.02 Å of its measured place."], "notes_on_the_results": {"notes": ["Relaxed GdPd: space group Cmcm, 4 atoms in the primitive cell, 24.36 Å³ per atom, 8.99 g/cm³", "Neighbours: Gd has 7 Pd (1 at 3.04, 4 at 3.05 and 2 at 3.13 Å) and 8 Gd (2 at 3.82, 2 at 3.83 and 4 at 3.88 Å). Pd has 2 Pd at 3.00 Å and 7 Gd (1 at 3.04, 4 at 3.05 and 2 at 3.13 Å).", "Formation energy: −0.736 eV per atom, from ferromagnetic hcp Gd (space group P6_3/mmc) and fcc Pd (space group Fm-3m, ferromagnetic in LAK, unlike the real metal).", "Magnetism: ferromagnetic, with a net moment of 7.61 μB per formula unit (μ₀M = 1.820 T). The moments within atomic spheres, whose radii are about 0.4 of each atom's shortest bond and so grow with it, are Gd 7.20, Pd −0.05 μB.", "This is the lowest state found from ten collinear starts. On the structure relaxed from parallel spins, rougher runs with fewer k-points give the states these energies in meV per Gd, by the share of Gd–Gd pairs that are opposed: parallel, 0; none at 3.82 Å and all at 3.88 Å, +10.0; 1/8 at 3.82 Å and 1/4 at 3.88 Å, +12.3; all at 3.82 Å and half at 3.88 Å, +17.3. With each relaxed and with the full k-points, the best other state of short period lies 16.3 meV per Gd higher. An order that turns over less often, as with two layers up and two down, or unevenly, as with one spin in four, lies closer to parallel spins, at +14.2 meV per Gd with the full k-points, but isn't counted as the best other state. The list leaves out further states, from +18.5 up.", "Band gap (LAK): none, so it is a metal. The density of states at the Fermi level, averaged over about 0.1 eV, is 0.55 per eV per atom. Its spin polarisation is 18%, in favour of the majority spin."]}, "run_times": {"this_calculation": ["VASP, LAK single point, 8 runs (spin-polarised, light settings): from 2.0 min (4 atoms, 48 k-points) to 12 min (8 atoms, 120 k-points) on 4 vCPUs, summing to 47 min.", "VASP, LAK single point, 8 runs (spin-polarised): from 4.5 min (8 atoms, 120 k-points, light settings) to 27 min (8 atoms, 640 k-points) on 16 vCPUs, summing to 90 min.", "VASP, LAK single point (16 atoms, 320 k-points, spin-polarised): 47 min on 32 vCPUs (Intel Xeon).", "The learned potential PET-OMat, finite-difference Hessian to precondition DFT's relaxation, 8 runs: from 7 s to 17 s (both of those: 4 atoms) on 4 vCPUs, summing to 98 s.", "VASP, LAK relaxation, 6 runs (spin-polarised): from 7.6 min (4 atoms, 216 k-points, 4 steps) to 41 min (4 atoms, 1,280 k-points, 4 steps) on 16 vCPUs, summing to 2.5 h.", "VASP, LAK relaxation, 2 runs (spin-polarised, 3 steps): 39 min (8 atoms, 640 k-points) and 49 min (16 atoms, 60 k-points) on 32 vCPUs.", "VASP, LAK single point with band energies (4 atoms, 1,280 k-points, bands at 214 k-points, spin-polarised): 13 min on 16 vCPUs (AMD EPYC).", "Together these used 143 vCPU-hours."]}}